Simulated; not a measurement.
{"formula": "C28H18N4O8Zn2", "space_group": "P-1", "property": "effective masses", "method": {"name": "r²SCAN+rVV10 without spin–orbit coupling or phonons, as the bare bands' conductivity masses, averaged over each edge's carriers at 300 K", "program": "The DFT code and BoltzTraP2 26.3.1"}, "notes": ["A carrier's mass is the harmonic mean over directions.", "The distance to the next band is the least at one k-point, among the states within 0.1 eV of the edge.", "A density-of-states mass gives the effective density of states at 300 K, and can lie under the conductivity mass where a band isn't parabolic.", "Values are capped at 50 mₑ. A heavier mass is only rough, and the interpolation's noise can make it far too light.", "Coordinates of k are in the reciprocal axes of the conventional cell.", "The remaining notes are on the crystal's structure and ground state.", "The gap in r²SCAN+rVV10 is typically 20 to 30% too narrow, by our tests."], "caution": "Some of these results are doubtful; see the notes after them.", "values": {"electron_mass_mₑ": 5.1, "electron_masses_by_direction_mₑ": {"at 17° from [110]": 2.0, "at 8° from [1−10]": 11, "normal to the ab plane": "over 50"}, "electron_density_of_states_mass_mₑ": 5.5, "effective_density_of_conduction_states_at_300_K_per_cm3": 3.2e+20, "conduction_bottom_at": "zone-boundary point k = (0.5, 0, −0.5)", "distance_to_the_next_conduction_band_eV": 0.34, "hole_mass_mₑ": 13, "hole_masses_by_direction_mₑ": {"normal to the ac plane": 8.8, "at 8° from c": 13, "at 12° from the normal to the bc plane": 23}, "hole_density_of_states_mass_mₑ": 10, "effective_density_of_valence_states_at_300_K_per_cm3": 8.2e+20, "valence_top_at": "near k = (0.25, 0.07, −0.19)", "distance_to_the_next_valence_band_eV": 0.01}, "structure": {"cell": {"a": 6.819, "b": 7.953, "c": 11.539, "alpha": 100.33, "beta": 96.25, "gamma": 97.45}, "sites": [["N", "2i", 0.1418, 0.394, 0.3458], ["N", "2i", 0.1293, 0.5855, 0.7683], ["H", "2i", 0.0732, 0.641, 0.3168], ["H", "2i", 0.0958, 0.1163, 0.33], ["H", "2i", 0.0717, 0.7348, 0.0709], ["H", "2i", 0.1356, 0.9965, 0.4838], ["H", "2i", 0.204, 0.6407, 0.5383], ["H", "2i", 0.244, 0.8571, 0.8132], ["H", "2i", 0.2852, 0.8494, 0.3144], ["H", "2i", 0.3345, -0.0061, 0.1056], ["H", "2i", 0.479, 0.2642, 0.3242], ["Zn", "2i", 0.342, 0.4881, 0.853], ["C", "2i", 0.0336, 0.5026, 0.2994], ["C", "2i", 0.0414, 0.2276, 0.3054], ["C", "2i", 0.0413, 0.8518, 0.0413], ["C", "2i", 0.1269, 0.7574, 0.7646], ["C", "2i", 0.1467, 0.144, 0.0187], ["C", "2i", 0.1876, -0.0045, 0.0597], ["C", "2i", 0.3008, 0.3009, 0.0432], ["C", "2i", 0.2953, 0.998, 0.4908], ["C", "2i", 0.324, 0.4463, 0.4243], ["C", "2i", 0.3342, 0.5799, 0.5217], ["C", "2i", 0.3262, 0.1899, 0.6911], ["C", "2i", 0.3784, 0.9151, 0.3961], ["C", "2i", 0.416, 0.0848, 0.5951], ["C", "2i", 0.4885, 0.3656, 0.4019], ["O", "2i", 0.1429, 0.1718, 0.6907], ["O", "2i", 0.2643, 0.4319, 1.0012], ["O", "2i", 0.4614, 0.2976, 0.1084], ["O", "2i", 0.4536, 0.301, 0.7674]], "relaxed_in": "r²SCAN+rVV10", "starting_structure": "a measured one from the Crystallography Open Database"}, "ground_state": {"method": "r²SCAN+rVV10", "program": "dft", "energy_above_hull_meV_per_atom": 201, "magnetic_order": "none"}, "notes_on_the_results": {"notes": ["Electrons, whose edge lies at the zone-boundary point k = (0.5, 0, −0.5): 2.05 mₑ at 17° from [110], 11.1 at 8° from [1−10] and 120 normal to the ab plane, with a harmonic mean of 5.12. Their density-of-states mass, with all bands and valleys, is 5.50 mₑ. At the edge's own wavevector, the next band lies 0.51 eV higher. Among the states within 0.1 eV of the edge, that vertical distance falls to about 0.34 eV.", "HSE06 puts the valence top at zone-boundary point k = (0.5, 0, −0.5), so the holes' masses may differ from these.", "The remaining notes are on the crystal's structure and ground state.", "Its volume ends 5% smaller than in the measured structure from which it began."], "on_the_method": {"known_error": "We have no test on bands as narrow as its electrons' and holes', whose masses depend strongly on the functional, and whose real carriers often hop as small polarons."}}, "run_times": {"this_property": ["r²SCAN+rVV10 single point with band energies, 6 runs (60 atoms, 18 k-points): from 12 s (bands at 1 k-point) to 57 s (bands at 320 k-points) on 16 vCPUs (AMD EPYC), summing to 3.4 min.", "BoltzTraP2, band interpolation and Boltzmann transport (60 atoms, 8 bands, 293 irreducible k-points): 5 s on 4 vCPUs (Intel Xeon).", "Together these used 55 vCPU-minutes."]}}